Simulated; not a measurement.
{"material": "amorphous Sn₅₄Hf₂₆Si₁₂W₈ oxide", "nominal_atomic_percent": {"Hf": 8.44, "O": 67.53, "Si": 3.9, "Sn": 17.53, "W": 2.6}, "how_its_cells_were_made": "The learned potential PET-MAD-S 1.6 cooled 6 melts of about 101 atoms (starting temperature 3500 to 4500 K) at 77 to 98 K/ps, with its pressure corrected to DFT's, to 45% of their starting temperature, and then to 300 K in a few ps. VASP, in r²SCAN+rVV10 without spin, then relaxed each glass's atoms and volume at 0 K. Springs kept the hot anions from pairing. So fast a quench leaves more disorder than a real glass has, and the composition may really crystallise or unmix.", "cell": "Number 4 of 5. One cell's values scatter about the glass's.", "atoms_in_the_cell": {"Hf": 9, "O": 68, "Si": 4, "Sn": 18, "W": 2}, "structure": {"method": "A learned potential's quench, last relaxed in r²SCAN+rVV10 by our DFT code.", "cubic_cell_side_angstrom": 10.937, "positions_angstrom": {"Hf": [[4.14, 6.48, 9.15], [1.01, 1.02, 7.27], [6.14, 10.24, 5.38], [9.47, 3.75, 6.88], [6.7, 3.93, 8.65], [4.0, 8.66, 0.83], [4.17, 1.11, 1.09], [10.75, 9.74, 4.91], [10.61, 4.76, 4.07]], "O": [[2.16, 6.05, 8.9], [8.5, 6.38, 10.55], [6.94, 9.29, 3.85], [8.47, 10.75, 8.34], [0.23, 9.31, 9.91], [8.68, 4.8, 8.48], [6.8, 5.29, 6.79], [10.01, 1.6, 6.91], [10.6, 6.49, 8.9], [0.67, 2.91, 3.15], [1.52, 4.67, 5.17], [5.35, 4.65, 3.48], [6.44, 5.46, 1.34], [1.66, 6.9, 6.47], [5.23, 2.87, 8.08], [7.89, 8.95, 10.27], [9.49, 8.33, 5.25], [1.4, 0.33, 4.34], [0.43, 10.2, 6.71], [1.11, 3.16, 10.62], [9.23, 5.31, 2.83], [3.56, 4.51, 10.5], [5.54, 8.16, 9.35], [2.18, 2.17, 5.98], [6.84, 3.17, 10.41], [3.38, 1.93, 10.47], [4.0, 5.57, 7.22], [2.98, 8.34, 9.83], [2.63, 3.27, 8.33], [4.35, 6.69, 0.44], [0.29, 3.91, 7.55], [3.03, 0.38, 7.77], [5.74, 10.44, 7.79], [9.83, 0.45, 3.81], [8.34, 7.37, 8.01], [4.22, 3.57, 5.38], [6.96, 6.33, 4.44], [4.6, 10.21, 2.27], [10.88, 0.78, 0.71], [3.73, 8.34, 7.41], [5.95, 5.66, 9.49], [1.36, 6.98, 0.66], [6.86, 8.59, 6.42], [7.1, 3.29, 4.6], [8.55, 10.82, 1.31], [0.51, 6.64, 3.36], [5.17, 1.15, 5.59], [9.42, 2.32, 10.32], [9.61, 5.52, 5.75], [2.31, 0.33, 1.8], [2.57, 8.56, 2.27], [5.12, 2.82, 1.75], [1.75, 8.79, 4.76], [2.83, 4.48, 2.56], [7.93, 0.5, 5.83], [4.18, 10.36, 10.67], [0.3, 9.56, 2.79], [8.22, 2.77, 2.3], [3.62, 1.63, 3.43], [3.98, 6.79, 4.82], [9.66, 3.16, 4.89], [7.89, 2.48, 7.61], [0.58, 1.1, 9.16], [6.64, 0.83, 3.53], [4.13, 9.56, 5.05], [6.05, 8.43, 1.24], [6.23, 0.66, 0.75], [10.0, 8.07, 1.26]], "Si": [[9.04, 6.27, 9.05], [8.52, 1.01, 7.28], [2.64, 3.26, 9.98], [0.05, 1.91, 10.43]], "Sn": [[7.83, 1.92, 0.54], [6.68, 6.98, 10.92], [9.6, 9.68, 0.07], [7.21, 9.13, 8.38], [5.31, 5.35, 5.5], [1.07, 7.54, 9.7], [7.37, 4.83, 3.04], [4.07, 9.89, 8.74], [4.44, 4.76, 1.45], [2.98, 10.33, 3.56], [5.39, 2.46, 3.91], [0.52, 0.94, 2.61], [6.74, 10.16, 2.11], [2.45, 3.23, 4.11], [8.4, 1.77, 4.13], [3.97, 2.03, 6.93], [8.15, 7.01, 5.92], [1.95, 4.92, 7.2]], "W": [[2.97, 7.9, 5.79], [0.69, 7.86, 2.12]]}}, "density": {"method": "The volume that VASP's r²SCAN+rVV10 gave after the learned potential's quench.", "known_error": "It was 4% from the measured density (root mean square) in 45 oxide glasses and dense films.", "g_per_cm3": 6.74}, "thermal_conductivity": {"method": "Calculated by the harmonic theory of Allen and Feldman, in r²SCAN+rVV10 without spin, by our plane-wave PAW DFT code. That relaxed the cell's atoms again at its volume, to 0.003 eV/Å, and found its force constants by perturbation theory, at 500 eV and Γ. They were interpolated to 4×4×4 wavevectors, with the long-ranged forces of the Born charges. A mode's diffusivity sums its couplings to the others by the heat flux, and we gave that sum's delta function a Gaussian's standard deviation of 1.2 meV, which is four spacings of the lower half of the modes. The modes have Bose–Einstein statistics, and the structure is frozen at every temperature. Anharmonicity, the long free paths of sound waves, any electrons' heat and a film's interfaces are left out.", "known_error": "It usually reads low, and it failed its check on films. For about 55 bulk oxide glasses at room temperature, it gave a median 0.8 of the measured value, and 0.65 to 1.1 for eight in ten. About a quarter of those were measured as diffusivities, which we multiplied by our own heat capacities. For 19 oxide and nitride films the median was 0.8 too, but that range was 0.5 to 1.6, and it predicted the changes between one laboratory's films no better than assuming none. In–Zn and In–Ga–Zn oxides read 0.45 to 0.75, and no oxide of Hf or Zr could be checked. Other temperatures are nearly unchecked, and the cold values can be much lower still, as Si₃N₄'s was at 100 K.", "at_300_k_w_per_m_k": 0.688, "along_x_y_and_z_at_300_k_w_per_m_k": [0.709, 0.683, 0.67], "by_temperature_w_per_m_k": {"100 K": 0.368, "150 K": 0.491, "200 K": 0.579, "250 K": 0.642, "300 K": 0.688, "400 K": 0.745, "500 K": 0.777, "600 K": 0.797}}, "dielectric_response": {"method": "Perturbation theory in r²SCAN+rVV10 by our DFT code, on a shifted 2×2×2 mesh, with the ions' part from the harmonic modes at Γ. One soft mode can dominate that part in a cell.", "known_error": "These weren't themselves checked against measurements. In 356 oxide cells both constants were a median 2% above those of a method in VASP, whose static constant erred by about 25% against measured oxides. That one was 1.6 to 1.8 times too high for five of nine films with much La or Zr, and only 0.4 to 0.6 of the four highest measured constants, those of Nb₂O₅, SrTa₂O₆, LaLuO₃ and a bismuth borate.", "electronic_dielectric_constant": 3.95, "static_dielectric_constant": 13.9, "mean_born_charges_e": {"Hf": 4.88, "O": -2.12, "Si": 3.57, "Sn": 4.16, "W": 5.42}}, "notes_on_the_results": {"remarks": ["One melt gave no relaxation. The relaxation stalled."]}, "run_times": ["r²SCAN+rVV10 relaxation, perturbation theory with a field and Allen–Feldman sums in our DFT code (101 atoms): 671 s on 16 vCPUs (AMD EPYC)."]}